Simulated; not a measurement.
{"step": "Si• + HF → Si–F + H", "site": "a dangling bond on Si, backed by three C", "place": "0.8 Å into the 4H-SiC from interface 1, the Si face, (0001), of 4H-SiC under SiO₂", "stack": "SiO₂ on the polar faces of 4H-SiC", "series": ["a molecule that passivates one dangling bond and frees an H atom (at H183, a dangling bond on Si, backed by three C) in a stack of SiO₂ on the polar faces of 4H-SiC, by the molecule", "the step X• + HF → X–F + H (X is the site's own atom), at the dangling bonds in a stack of SiO₂ on the polar faces of 4H-SiC"], "model": "The clean cell has 282 atoms and is 11.1 × 11.1 Å in the plane. It repeats 15 Å of 4H-SiC and 11 Å of amorphous SiO₂, with no vacuum. In the plane the 4H-SiC has r²SCAN's lattice constant (a = 3.078 Å). The film is one small, fully bonded network of about 2.2 g/cm³, which stands in for the glass. Interface 1 has 11 Si–O bonds to the film, with one C adatom on three Si. Interface 2 has eight C–Si and three C–O bonds to the film. The cell is one of 48 networks that were annealed by switching bonds under a model of springs, with eight H atoms on chosen sorts of site. The learned potential PET-MAD relaxed the lowest, and r²SCAN chose among eight for a low energy, a clean gap, a small field in the channel and a usual density. The cell was aged until 47 anneals and pushes with PET-MAD proposed nothing that r²SCAN put 0.01 eV lower. r²SCAN then relaxed its atoms and its period. A real interface has many local structures, and this is only one.", "method": "Plane-wave PAW DFT in our DFT code, with waves that fade out about a cutoff of 510 eV and end at 561, the one k-point (¼, ¼, ¼) and 0.01 eV of Gaussian smearing. A model of springs sketched routes for this step, with its possible partners and the sides from which they meet. A learned potential followed those, and proposed 4 routes. The meta-GGA r²SCAN took a single point at each one's top, and relaxed the ends of the lowest 3, with all atoms free in a fixed lattice. It ran a climbing-image nudged elastic band of five inner images on 1 of them. That path dipped under an end, so it was run again from the dip. The screened hybrid HSE06 then relaxed that route's ends and band again. The values in the double range-separated hybrid HISS and the long-range corrected hybrid LC-ωPBE are single points on HSE06's structures. The values in r²SCAN+rVV10 and the GGA RPBE are single points on r²SCAN's structures. The periodic images of each stage's fitted dipole are removed by this study's own model of layered dielectrics. Every functional's start, top and end were solved with a search for lower electronic states. This is one step at one site of one model, and another mechanism can be lower. The energies have no vibrations, tunnelling or temperature.", "known_errors": "Against 10 measured activation energies of H₂'s reaction with dangling bonds and of the H's loss, with zero-point terms, HSE06 was 0.35 eV off on average (16% of their size). That missed our marks, but beat predicting no change between like cases. The others' mean misses were: HISS 0.36 eV (17%), r²SCAN 0.39 eV (18%). At the Si and Ge of a channel, its barriers counted from H₂ in the gas were on average 0.33 eV too low (21%), and its energies to free an H atom 0.48 eV too high (18%). Some of the measured barriers count from H₂ dissolved in the oxide, which could move that first error by 0.1 eV (6%) either way. Those are all in Si, SiGe, SiC or SiO₂, and no other material's, passivant's or step's energy was checked. In 162 cases drawn at random, a wider search from another seed found a top over 0.1 eV lower in r²SCAN for 11, by up to 1.05 eV (65% of its barrier). In 124 cases, VASP's r²SCAN barrier on the same structures differed by 0.01 eV on average (0.9%). A site alone was relaxed once from the clean stack's structure, with no search for lower forms. ", "notes": ["In HSE06 and r²SCAN the H that is given off ends bonded to Si178, and not as a free atom.", "In HSE06 the path passes a well of at least 0.22 eV, so it is more than one step, and only one of its tops was climbed.", "In r²SCAN the path passes a well of at least 0.45 eV, so it is more than one step, and only one of its tops was climbed."], "conventions": "The reaction energy is the end's less the start's. Each is this route's own local minimum, with the reactants or the products side by side, and their lowest form can lie well under it. Atoms keep their numbers in the clean stack, but for added ones and the site's own H, which follow those, and z runs across the layers. Each near atom is given in one periodic image, so a bond may cross the cell's edge. An IAO charge is an atom's charge in our DFT code's intrinsic atomic orbitals.", "bonds_in_HSE06": {"broken": ["Si178–C181", "F283–H284"], "formed": ["Si171–F283", "Si178–H284"]}, "barrier_eV": {"HSE06": 1.3, "HISS": 1.38, "LC-ωPBE": 1.4, "r²SCAN": 1.16, "r²SCAN+rVV10": 1.13, "RPBE": 1.39}, "reverse_barrier_eV": {"HSE06": 2.89, "HISS": 3.29, "LC-ωPBE": 3.32, "r²SCAN": 2.94, "r²SCAN+rVV10": 2.91, "RPBE": 2.56}, "reaction_energy_eV": {"HSE06": -1.59, "HISS": -1.9, "LC-ωPBE": -1.91, "r²SCAN": -1.79, "r²SCAN+rVV10": -1.77, "RPBE": -1.17}, "eV over the neutral dangling bond alone and HF in the gas": {"start": {"HSE06": -0.24, "HISS": -0.29, "LC-ωPBE": -0.24, "r²SCAN": -0.42, "r²SCAN+rVV10": -0.59, "RPBE": 0.07}, "top": {"HSE06": 1.06, "HISS": 1.09, "LC-ωPBE": 1.17, "r²SCAN": 0.73, "r²SCAN+rVV10": 0.54, "RPBE": 1.46}, "end": {"HSE06": -1.83, "HISS": -2.19, "LC-ωPBE": -2.15, "r²SCAN": -2.21, "r²SCAN+rVV10": -2.37, "RPBE": -1.1}}, "eV over the neutral passivated site alone and a free H atom": {"start": {"HSE06": -0.33, "HISS": -0.22, "LC-ωPBE": -0.17, "r²SCAN": -0.37, "r²SCAN+rVV10": -0.43, "RPBE": -0.46}, "top": {"HSE06": 0.97, "HISS": 1.16, "LC-ωPBE": 1.23, "r²SCAN": 0.79, "r²SCAN+rVV10": 0.7, "RPBE": 0.93}, "end": {"HSE06": -1.92, "HISS": -2.13, "LC-ωPBE": -2.09, "r²SCAN": -2.15, "r²SCAN+rVV10": -2.21, "RPBE": -1.62}}, "reaction_energy_between_the_separated_parts_eV": {"HSE06": 0.09, "HISS": -0.07, "LC-ωPBE": -0.06, "r²SCAN": -0.06, "r²SCAN+rVV10": -0.16, "RPBE": 0.53}, "agreement_of_the_functionals": {"spread_of_the_barrier": "0.27 eV, or 21% of HSE06's barrier", "all_give_the_reaction_energy_one_sign": true}, "paths": {"HSE06": {"distance_along_it_angstrom": [0.0, 1.3, 2.6, 3.75, 4.93, 6.02, 7.18], "uncorrected_energy_eV": [0.0, 0.24, 0.71, 0.49, 1.3, -0.48, -1.59], "lengths_angstrom": {"Si171–F283": [3.35, 3.38, 2.52, 1.62, 1.59, 1.59, 1.59], "Si178–C181": [1.99, 1.99, 1.99, 2.0, 2.08, 2.42, 3.0], "Si178–H284": [3.14, 3.64, 3.68, 3.49, 2.38, 1.57, 1.48], "F283–H284": [0.94, 0.95, 0.97, 1.99, 2.42, 2.55, 2.98]}}, "r²SCAN": {"distance_along_it_angstrom": [0.0, 1.32, 2.95, 3.88, 5.1, 6.26, 7.47], "uncorrected_energy_eV": [0.0, 0.25, 0.88, 0.43, 1.16, -0.49, -1.79], "lengths_angstrom": {"Si171–F283": [3.33, 3.37, 2.26, 1.63, 1.6, 1.59, 1.59], "Si178–C181": [2.0, 2.0, 2.0, 2.01, 2.07, 2.31, 3.01], "Si178–H284": [3.13, 3.64, 3.63, 3.58, 2.5, 1.61, 1.48], "F283–H284": [0.95, 0.95, 1.01, 1.9, 2.41, 2.54, 2.98]}}}, "hydrogen's_vibrations_in_r²SCAN": {"moving_atoms_with_all_others_held": ["H284"], "harmonic_modes_per_cm": {"start": [649, 754, 3373], "top": ["1297i", 636, 945], "end": [767, 799, 2184]}, "zero_point_energy_to_add_eV": {"barrier": {"H": -0.198, "D": -0.14}, "reverse_barrier": {"H": -0.134, "D": -0.095}, "reaction_energy": {"H": -0.064, "D": -0.045}}}, "rates": {"about": "Estimates as (kT/h) exp(−barrier/kT), with any zero-point term above, and with no entropy or tunnelling. They are for atoms that already lie as at that end, so the supply of a reactant isn't in them. A barrier under 0.15 eV has none, nor has a path with no top between its ends, or an end that is held or that lies over a dip. The isotope ratio is from the harmonic partition functions of the modes above. An error of 0.1 eV is a factor of 18 at 125 °C, and of 6 at 400 °C.", "forward at 125 °C": {"log10_per_second": {"HSE06": -1.0, "HISS": -2.0, "LC-ωPBE": -2.3, "r²SCAN": 0.7, "r²SCAN+rVV10": 1.1, "RPBE": -2.2}, "spread_in_decades": 3.4, "rate_over_that_with_D_for_every_moving_H": 5.6}, "forward at 400 °C": {"log10_per_second": {"HSE06": 4.9, "HISS": 4.3, "LC-ωPBE": 4.1, "r²SCAN": 5.9, "r²SCAN+rVV10": 6.2, "RPBE": 4.2}, "spread_in_decades": 2.1, "rate_over_that_with_D_for_every_moving_H": 2.8}, "reverse at 125 °C": {"log10_per_second": {"HSE06": -22.0, "HISS": -27.0, "LC-ωPBE": -27.4, "r²SCAN": -22.6, "r²SCAN+rVV10": -22.2, "RPBE": -17.8}, "spread_in_decades": 9.6, "rate_over_that_with_D_for_every_moving_H": 3.1}, "reverse at 400 °C": {"log10_per_second": {"HSE06": -7.5, "HISS": -10.5, "LC-ωPBE": -10.7, "r²SCAN": -7.9, "r²SCAN+rVV10": -7.6, "RPBE": -5.0}, "spread_in_decades": 5.7, "rate_over_that_with_D_for_every_moving_H": 2.0}}, "electrons_in_HSE06": {"gap of 4H-SiC, eV": 3.13, "start": {"iao_charges": {"F283": -0.5, "H284": 0.46, "Si171": 0.75}, "hirshfeld_spins": {"Si171": 0.55}, "localised orbitals over the valence edge of 4H-SiC": [{"eV": 1.23, "spin": "up", "filling": 1.0, "largest_shares": {"Si171": 0.47}}, {"eV": 3.46, "spin": "down", "filling": 0.0, "largest_shares": {"Si171": 0.34}}]}, "top": {"iao_charges": {"F283": -0.53, "H284": 0.2, "Si171": 1.34}, "hirshfeld_spins": {"H284": 0.23, "Si178": 0.19, "C181": 0.14, "O277": 0.1}, "localised orbitals over the valence edge of 4H-SiC": [{"eV": 2.25, "spin": "up", "filling": 1.0, "largest_shares": {"H284": 0.31, "C181": 0.14, "Si178": 0.12, "O277": 0.09}}]}, "end": {"iao_charges": {"F283": -0.52, "H284": -0.1, "Si171": 1.35}, "hirshfeld_spins": {"C181": 0.63}, "localised orbitals over the valence edge of 4H-SiC": [{"eV": 0.26, "spin": "up", "filling": 1.0, "largest_shares": {"C181": 0.52}}, {"eV": 3.23, "spin": "down", "filling": 0.0, "largest_shares": {"C181": 0.38, "Si175": 0.07, "Si176": 0.07}}]}}, "ends_in_HSE06": {"start": [{"atom": "F283", "bonds_angstrom": {"H284": 0.945}}, {"atom": "H284", "bonds_angstrom": {"F283": 0.945}}, {"atom": "Si171", "bonds_angstrom": {"C156": 1.888, "C155": 1.897, "C153": 1.898}, "bond_angles_degrees": [109.8, 112.0, 112.5]}], "end": [{"atom": "F283", "bonds_angstrom": {"Si171": 1.589}}, {"atom": "H284", "bonds_angstrom": {"Si178": 1.481}}, {"atom": "Si171", "bonds_angstrom": {"F283": 1.589, "C153": 1.847, "C156": 1.849, "C155": 1.883}, "bond_angles_degrees": [99.0, 105.7, 110.7, 112.7, 113.1, 115.1]}]}, "near_atoms_in_HSE06_angstrom": {"start": {"H284": [0.48, 0.12, 0.7], "O277": [-0.34, 1.32, -0.11], "Si179": [-0.28, 1.19, -1.77], "Si178": [0.31, -1.84, -1.74], "F283": [0.94, -0.67, 0.92], "C153": [0.94, -0.1, -2.28], "C181": [-1.18, -2.24, -0.48], "Si194": [-1.41, 2.39, 0.53], "H182": [-1.2, -2.2, 0.6], "Si171": [2.67, 0.44, -1.72], "O247": [-0.98, -0.13, 3.12], "C160": [-1.13, -2.28, -2.8], "O226": [3.24, -2.18, 0.03], "C152": [1.78, -3.0, -2.2], "O264": [3.6, 0.18, 1.31], "Si211": [3.57, -1.44, 1.44], "Si138": [0.97, -0.06, -4.2], "O281": [2.72, -1.97, 2.71], "C156": [3.1, 2.18, -2.31], "Si168": [3.47, -2.44, -1.58], "C155": [4.02, -0.78, -2.26], "Si220": [4.26, 1.65, 1.46], "O241": [4.56, 2.39, 0.04], "Si174": [4.78, 2.61, -1.58], "Si141": [3.12, 2.17, -4.19], "Si140": [3.99, -0.78, -4.16]}, "top, those over 0.1 Å from the start": {"H284": [0.0, 0.0, 0.0], "O277": [-0.32, 1.18, -0.18], "Si179": [-0.29, 1.19, -1.88], "Si178": [0.28, -1.75, -1.59], "F283": [2.33, 0.6, -0.24], "C153": [0.94, -0.05, -2.4], "C181": [-1.35, -2.31, -0.43], "H182": [-1.43, -2.29, 0.66], "Si171": [2.61, 0.47, -1.8], "O264": [3.78, 0.09, 1.6], "Si211": [3.65, -1.51, 1.52]}, "end, those over 0.1 Å from the start": {"H284": [0.43, -1.71, -0.31], "Si178": [0.54, -1.75, -1.78], "F283": [2.32, 0.6, -0.24], "C153": [0.98, -0.03, -2.4], "C181": [-1.99, -2.44, -0.34], "H182": [-1.93, -2.39, 0.74], "C160": [-1.06, -2.24, -2.58], "O264": [3.76, 0.09, 1.58], "Si211": [3.62, -1.51, 1.5], "O281": [2.7, -2.07, 2.7]}}, "run_times": ["r²SCAN relaxation in our DFT code (282 atoms): 48 s on 16 vCPUs (AMD EPYC).", "r²SCAN single point with a search for lower states in our DFT code, 6 runs (281 to 283 atoms): 100 to 614 s each on 16 vCPUs (AMD EPYC, Intel Xeon).", "sketches of the reaction's routes from a model of springs: 2 s on 2 vCPUs (AMD EPYC).", "searches for saddles and their ends with a learned potential, and not DFT (283 atoms): 198 s on one shared H100.", "r²SCAN single point in our DFT code, 4 runs (283 atoms): 51 to 57 s each on 16 vCPUs (AMD EPYC).", "r²SCAN relaxation of a reaction's end in our DFT code, 10 runs (281 to 283 atoms): 79 to 281 s each on 16 vCPUs (AMD EPYC, Intel Xeon).", "r²SCAN elastic band in our DFT code, 2 runs (283 atoms): 2,510 to 8,211 s each on 16 vCPUs (AMD EPYC, Intel Xeon).", "HSE06 relaxation in our DFT code (282 atoms): 221 s on 16 vCPUs (AMD EPYC).", "HSE06 single point with a search for lower states in our DFT code, 2 runs (281 to 282 atoms): 29 to 33 s each on one H200.", "HSE06 relaxation of a reaction's end in our DFT code, 2 runs (281 to 283 atoms): 336 to 453 s each on 16 vCPUs (AMD EPYC).", "HSE06 relaxation of a reaction's end in our DFT code, 2 runs (282 to 283 atoms): 15 to 20 s each on one H100.", "HSE06 elastic band in our DFT code (283 atoms): 288 s on one H100.", "HSE06 single point with a search for lower states in our DFT code, 4 runs (282 to 283 atoms): 31 to 43 s each on one H100.", "HISS single point with a search for lower states in our DFT code, 4 runs (282 to 283 atoms): 44 to 58 s each on one H100.", "HISS single point with a search for lower states in our DFT code, 2 runs (281 to 282 atoms): 45 to 53 s each on one H200.", "RPBE single point with a search for lower states in our DFT code, 6 runs (281 to 283 atoms): 92 to 971 s each on 16 vCPUs (AMD EPYC, Intel Xeon, Intel Xeon 6975P-C).", "r²SCAN+rVV10 single point with a search for lower states in our DFT code, 6 runs (281 to 283 atoms): 80 to 735 s each on 16 vCPUs (AMD EPYC, Intel Xeon, Intel Xeon 6975P-C).", "LC-ωPBE single point with a search for lower states in our DFT code, 4 runs (282 to 283 atoms): 66 to 124 s each on one H100.", "LC-ωPBE single point with a search for lower states in our DFT code, 2 runs (281 to 282 atoms): 66 to 68 s each on one H200.", "r²SCAN displacements of hydrogen in our DFT code, 3 runs (283 atoms): 250 to 468 s each on 16 vCPUs (AMD EPYC, Intel Xeon)."]}